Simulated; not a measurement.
{"formula": "UCuPO", "space_group": "P4/nmm", "property": "magnetic ground state among collinear orders", "method": {"name": "r²SCAN", "program": "dft", "known_error": "On compounds of Ce, Yb and the actinides in our tests, it told rightly whether a magnet has a net moment or is an antiferromagnet in 29 of 41, and gave moments to 30 of 43 that have no magnetic order."}, "notes": ["The moments are spins alone, and a site's is that within a sphere whose radius is about 0.4 of its atom's shortest bond.", "The values with spin–orbit coupling rest on a further run, with no atom moved and the spins started along c. All the others leave it out.", "A partly filled 5f shell has several states in r²SCAN, and a calculation can end in one that is up to 0.1 eV per atom above the lowest, with another gap and another ranking of the magnetic orders.", "The moments on uranium are the spins alone, without the orbital moment, which opposes the spin and is usually as large or larger. The real moments on uranium, and their order, may be quite different, or they may vanish.", "The fillings of the 5f orbitals in these states weren't compared, so some of the difference between them may not be a coupling of the spins.", "r²SCAN puts the filled 5f levels of uranium too high and the empty ones too low, so the real gap may be much wider than r²SCAN's.", "With spin–orbit coupling a gap in r²SCAN is usually too narrow, so it needn't be nearer the real one than the gap without."], "caution": "Some of these results are doubtful; see the notes after them.", "structure": {"origin_choice": 2, "cell": {"a": 3.787, "c": 8.282}, "sites": [["U", "2c", 0.25, 0.25, 0.3355], ["Cu", "2a", 0.75, 0.25, 0], ["P", "2c", 0.25, 0.25, 0.8282], ["O", "2b", 0.75, 0.25, 0.5]], "relaxed_in": "r²SCAN", "starting_structure": "a measured one from the Crystallography Open Database"}, "values": {"magnetic_order": "antiferromagnetic", "kind_of_order_is_decided_in_this_method": true, "net_moment_μB_per_formula_unit": 0.0, "site_moments_μB": {"U": [1.77, -1.77], "P": [0.04, -0.04]}, "with_spin_orbit": {"sizes_of_spin_moments_μB": {"U": 1.61}}, "without_it_on_the_same_k_points": {"sizes_of_spin_moments_μB": {"U": 1.77}}, "list_of_orders": [{"order": "spins opposed in none of the U–U pairs at 3.78 Å, none at 5.34 Å and all at 6.18 Å", "energy_meV_per_magnetic_atom": -179}, {"order": "spins opposed in half of the U–U pairs at 3.78 Å, none at 5.34 Å and none at 6.18 Å", "energy_meV_per_magnetic_atom": -175}, {"order": "spins opposed in half of the U–U pairs at 3.78 Å, all at 5.34 Å and half at 6.18 Å", "energy_meV_per_magnetic_atom": -99}, {"order": "spins opposed in 3/4 of the U–U pairs at 3.78 Å, none at 5.34 Å and half at 6.18 Å", "energy_meV_per_magnetic_atom": -59}, {"order": "the ground state's order (spins opposed in half of the U–U pairs at 3.78 Å, none at 5.34 Å and all at 6.18 Å)", "energy_meV_per_magnetic_atom": -46}, {"order": "parallel spins", "energy_meV_per_magnetic_atom": 0}]}, "measured": ["The measured magnetic order of its U atoms is antiferromagnetic (quoted by Wikipedia).", "A real order can be non-collinear, or repeat over a longer distance than any of the few arrangements that are calculated."], "ground_state": {"method": "r²SCAN", "program": "dft", "energy_above_hull_meV_per_atom": 0}, "notes_on_the_results": {"notes": ["By their coarse meshes of k-points, the list's energies can be several meV off.", "Spins are parallel out to 3.79 Å, and opposed in all of the U–U pairs at 3.82 Å and in none at 5.36 Å. The spins form alternating (001) layers, 2.7 to 5.6 Å apart.", "This is the lowest state found from seven collinear starts. The list's distances and energies, per U, are from rougher runs with fewer k-points, on the structure relaxed from parallel spins. With the two compared states relaxed and with the full k-points, this state lies 198 meV per U below parallel spins. The order that is lowest in the list was relaxed too, and ended clearly higher. The list leaves out the state without moments, which lies at +631."]}}